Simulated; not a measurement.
{"formula": "NaLiCa2Cl6", "space_group": "R3", "property": "effective masses", "method": {"name": "r²SCAN+rVV10 without spin–orbit coupling or phonons, as the bare bands' conductivity masses, averaged over each edge's carriers at 300 K", "program": "Our DFT code and BoltzTraP2 26.3.1", "known_error": "We have no test on bands as narrow as its holes', whose masses depend strongly on the functional, and whose real carriers often hop as small polarons, while in our tests the electrons' masses of 12 semiconductors were 8% off HSE06's."}, "notes": ["A carrier's mass is the harmonic mean over directions.", "The distance to the next band is the least at one k-point, among the states within 0.1 eV of the edge.", "The remaining notes are on the crystal's structure and ground state.", "The gap of a halide in r²SCAN+rVV10 is typically 25 to 35% too narrow, by our tests."], "values": {"electron_mass_mₑ": 0.49, "electron_masses_by_direction_mₑ": {"in the ab plane": 0.47, "along c": 0.55}, "electron_density_of_states_mass_mₑ": 0.48, "effective_density_of_conduction_states_at_300_K_per_cm3": 8.3e+18, "conduction_bottom_at": "Γ", "distance_to_the_next_conduction_band_eV": 0.45, "hole_mass_mₑ": 4.7, "hole_masses_by_direction_mₑ": {"in the ab plane": 7.2, "along c": 2.8}, "hole_density_of_states_mass_mₑ": 4.7, "effective_density_of_valence_states_at_300_K_per_cm3": 2.6e+20, "valence_top_at": "Γ", "distance_to_the_next_valence_band_eV": 0.0}, "structure": {"cell": {"a": 6.757, "c": 18.404}, "sites": [["Na", "3a", 0, 0, 0], ["Li", "3a", 0, 0, 0.4974], ["Ca", "3a", 0, 0, 0.3008], ["Ca", "3a", 0, 0, 0.8036], ["Cl", "9b", -0.0017, 0.699, 0.402], ["Cl", "9b", 0.0258, 0.3403, 0.5651]], "relaxed_in": "r²SCAN+rVV10", "starting_structure": "a calculated one from the Alexandria database"}, "ground_state": {"method": "r²SCAN+rVV10", "program": "our DFT code", "energy_above_hull_meV_per_atom": 21, "magnetic_order": "none"}, "repeats": [{"of": "a calculation of effective masses", "report": ["Carrier masses, on the structure that our DFT code relaxed, by BoltzTraP2 on VASP's bands in r²SCAN+rVV10 without spin–orbit coupling, whose gap is 6.45 eV. They are averaged over the carriers in all of a band edge's valleys at 300 K, with one relaxation time.", "Electrons, whose edge lies at Γ: 0.47 mₑ in the ab plane and 0.55 along c, with a harmonic mean of 0.49. Their density-of-states mass, with all bands and valleys, is 0.47 mₑ. At the edge's own wavevector, the next band lies 0.56 eV higher. Among the states within 0.1 eV of the edge, that vertical distance falls to about 0.45 eV.", "Holes, whose edge lies at Γ: 7.08 mₑ in the ab plane and 2.73 along c, with a harmonic mean of 4.63. Their density-of-states mass, with all bands and valleys, is 4.67 mₑ. At the edge's own wavevector, the next band lies 0.05 eV lower. Among the states within 0.1 eV of the edge, that vertical distance falls to zero.", "Each run chooses its own uniform k-mesh, which here has 216 points, so part of any difference from another run may be the mesh's."], "run_times": {"this_calculation": ["BoltzTraP2, band interpolation and Boltzmann transport (10 atoms, 9 bands, 350 irreducible k-points): 21 s on 4 vCPUs (Intel Xeon)."]}}], "run_times": {"this_property": ["Our DFT code, r²SCAN+rVV10 single point with band energies, 2 runs (10 atoms, 50 k-points): 8 s (bands at 40 k-points) and 9 s (bands at 6 k-points) on 4 vCPUs.", "Our DFT code, r²SCAN+rVV10 single point with band energies, 4 runs (10 atoms, 50 k-points): from 9 s (bands at 270 k-points) to 29 s (bands at 320 k-points) on 16 vCPUs, summing to 65 s.", "BoltzTraP2, band interpolation and Boltzmann transport (10 atoms, 9 bands, 350 irreducible k-points): 27 s on 4 vCPUs (AMD EPYC).", "Together these used 20 vCPU-minutes."]}}